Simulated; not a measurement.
{"material": "amorphous Si₃₉Ca₃₇B₂₄ oxide", "nominal_atomic_percent": {"B": 9.56, "Ca": 14.74, "O": 60.16, "Si": 15.54}, "how_its_cells_were_made": "The learned potential PET-MAD-S 1.6 cooled 6 melts of about 103 atoms (starting temperature 3700 to 4100 K) at 100 to 110 K/ps, with its pressure corrected to DFT's, to 45% of their starting temperature, and then to 300 K in a few ps. VASP, in r²SCAN+rVV10 without spin, then relaxed each glass's atoms and volume at 0 K. Springs kept the hot anions from pairing. So fast a quench leaves more disorder than a real glass has, and the composition may really crystallise or unmix.", "cell": "Number 4 of 6. One cell's values scatter about the glass's.", "atoms_in_the_cell": {"B": 10, "Ca": 15, "O": 62, "Si": 16}, "structure": {"method": "A learned potential's quench, last relaxed in r²SCAN+rVV10 by our DFT code.", "cubic_cell_side_angstrom": 11.005, "positions_angstrom": {"B": [[3.93, 6.03, 5.75], [3.38, 7.57, 7.68], [1.74, 3.77, 8.37], [2.48, 2.71, 10.5], [4.01, 2.99, 8.49], [0.3, 9.25, 2.78], [9.95, 9.67, 6.44], [10.26, 7.05, 6.41], [6.53, 9.57, 7.31], [0.63, 4.87, 6.37]], "Ca": [[2.83, 9.18, 4.85], [0.08, 1.45, 1.74], [3.35, 1.73, 2.54], [7.8, 3.74, 9.75], [2.58, 10.21, 0.76], [10.69, 1.43, 8.42], [0.68, 6.13, 3.58], [5.58, 1.34, 5.49], [5.37, 0.74, 9.57], [5.16, 8.51, 10.1], [10.24, 4.74, 0.96], [4.72, 5.23, 10.24], [7.18, 9.08, 4.58], [10.03, 9.31, 9.84], [5.6, 6.94, 2.15]], "O": [[9.78, 6.35, 2.51], [2.63, 8.73, 7.68], [9.02, 3.8, 5.08], [1.12, 8.44, 3.52], [3.47, 10.51, 2.95], [6.27, 9.74, 8.6], [2.09, 1.79, 0.5], [6.38, 10.39, 6.26], [7.46, 1.53, 9.77], [9.09, 3.2, 7.8], [4.79, 8.94, 1.3], [1.42, 1.79, 3.75], [8.03, 3.93, 2.64], [6.25, 4.01, 0.6], [5.01, 5.42, 6.27], [10.6, 3.6, 2.86], [1.2, 9.46, 9.88], [3.68, 10.14, 9.72], [0.69, 10.3, 2.0], [3.59, 0.07, 5.81], [3.49, 5.62, 4.52], [9.13, 6.51, 6.94], [4.2, 2.9, 4.52], [3.74, 2.4, 9.76], [9.16, 1.58, 3.62], [1.22, 5.68, 1.49], [1.98, 2.16, 6.42], [6.94, 5.74, 8.02], [8.88, 7.98, 0.57], [3.82, 6.16, 1.03], [8.83, 5.55, 10.48], [5.58, 4.71, 3.11], [7.1, 8.23, 6.85], [3.29, 7.07, 6.33], [9.85, 0.39, 10.38], [6.16, 10.64, 3.01], [8.29, 7.72, 9.14], [9.41, 10.32, 5.28], [1.35, 2.92, 9.36], [3.09, 4.09, 2.51], [2.71, 4.12, 10.94], [4.94, 8.53, 3.91], [0.79, 4.52, 7.66], [0.85, 4.07, 5.27], [10.39, 8.37, 6.15], [2.0, 0.23, 8.01], [7.56, 7.77, 2.87], [5.12, 0.69, 0.82], [6.17, 2.18, 2.65], [3.06, 3.97, 8.06], [4.08, 7.04, 8.67], [6.49, 6.84, 10.91], [8.1, 1.53, 5.95], [9.29, 2.7, 0.29], [10.05, 10.24, 7.62], [6.79, 3.61, 6.39], [5.36, 3.79, 8.52], [7.85, 0.59, 1.19], [4.27, 1.84, 7.55], [9.9, 9.0, 2.79], [10.69, 1.62, 5.76], [0.26, 6.18, 6.02]], "Si": [[9.21, 3.29, 3.53], [6.36, 0.77, 1.8], [2.65, 5.09, 1.23], [2.97, 1.0, 6.92], [4.12, 4.28, 3.76], [1.03, 2.4, 5.14], [8.6, 1.28, 10.88], [8.06, 6.93, 10.61], [2.36, 9.85, 8.86], [6.51, 3.71, 2.14], [8.36, 3.11, 6.41], [7.83, 7.08, 7.72], [4.81, 9.65, 2.74], [9.04, 7.74, 2.25], [5.96, 4.65, 7.28], [9.36, 0.93, 5.11]]}}, "density": {"method": "The volume that VASP's r²SCAN+rVV10 gave after the learned potential's quench.", "known_error": "It was 4% from the measured density (root mean square) in 45 oxide glasses and dense films.", "g_per_cm3": 2.68}, "thermal_conductivity": {"method": "Calculated by the harmonic theory of Allen and Feldman, in r²SCAN+rVV10 without spin, by our plane-wave PAW DFT code. That relaxed the cell's atoms again at its volume, to 0.003 eV/Å, and found its force constants by perturbation theory, at 500 eV and Γ. They were interpolated to 4×4×4 wavevectors, with the long-ranged forces of the Born charges. A mode's diffusivity sums its couplings to the others by the heat flux, and we gave that sum's delta function a Gaussian's standard deviation of 1.3 meV, which is four spacings of the lower half of the modes. The modes have Bose–Einstein statistics, and the structure is frozen at every temperature. Anharmonicity, the long free paths of sound waves, any electrons' heat and a film's interfaces are left out.", "known_error": "It usually reads low, and it failed its check on films. For about 55 bulk oxide glasses at room temperature, it gave a median 0.8 of the measured value, and 0.65 to 1.1 for eight in ten. About a quarter of those were measured as diffusivities, which we multiplied by our own heat capacities. For 19 oxide and nitride films the median was 0.8 too, but that range was 0.5 to 1.6, and it predicted the changes between one laboratory's films no better than assuming none. In–Zn and In–Ga–Zn oxides read 0.45 to 0.75, and no oxide of Hf or Zr could be checked. Other temperatures are nearly unchecked, and the cold values can be much lower still, as Si₃N₄'s was at 100 K.", "at_300_k_w_per_m_k": 0.798, "along_x_y_and_z_at_300_k_w_per_m_k": [0.769, 0.86, 0.766], "by_temperature_w_per_m_k": {"100 K": 0.438, "150 K": 0.587, "200 K": 0.684, "250 K": 0.75, "300 K": 0.798, "400 K": 0.863, "500 K": 0.904, "600 K": 0.93}}, "dielectric_response": {"method": "Perturbation theory in r²SCAN+rVV10 by our DFT code, on a shifted 2×2×2 mesh, with the ions' part from the harmonic modes at Γ. One soft mode can dominate that part in a cell.", "known_error": "These weren't themselves checked against measurements. In 356 oxide cells both constants were a median 2% above those of a method in VASP, whose static constant erred by about 25% against measured oxides. That one was 1.6 to 1.8 times too high for five of nine films with much La or Zr, and only 0.4 to 0.6 of the four highest measured constants, those of Nb₂O₅, SrTa₂O₆, LaLuO₃ and a bismuth borate.", "electronic_dielectric_constant": 2.6, "static_dielectric_constant": 7.36, "mean_born_charges_e": {"B": 2.3, "Ca": 2.37, "O": -1.74, "Si": 3.07}}, "run_times": ["r²SCAN+rVV10 relaxation, perturbation theory with a field and Allen–Feldman sums in our DFT code (103 atoms): 473 s on 16 vCPUs (AMD EPYC)."]}